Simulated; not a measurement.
{"formula": "Mg2AgAu3", "space_group": "P4/mmm", "property": "optical response and colour of a metal", "method": {"name": "r²SCAN", "program": "dft", "known_error": "In our tests on 21 metals, its reflectance near 633 nm missed the measured one by 4 percentage points in the median, but by 19 to 28 in copper, TiN and AuAl₂, and in an earlier test by 38 in VN."}, "notes": ["The spectrum is that of independent particles, without local fields or spin–orbit coupling. The free electrons' damping isn't calculated, but taken as 0.1 eV. The transitions between bands are smeared by 0.1 eV, and their lifetimes, which would smooth peaks and dips, are left out.", "A reflectance is a flat surface's at normal incidence, and the colour is that of its mirror reflection in daylight. They and ε are means over polarisations. The film is free-standing and has that mean ε, and the sunlight is AM1.5G. The sphere is far smaller than the wavelength, and a value for a range is a mean over photon energy.", "r²SCAN puts the filled d bands of Au too high, so any transitions from them begin too low, in a true metal by some tenths of an eV.", "The lowest plasmon is taken as the first energy at which ε₁ rises through zero with an ε₂ under 2, or under 5 if that zero is sharp."], "structure": {"cell": {"a": 3.313, "c": 9.542}, "sites": [["Mg", "2g", 0, 0, 0.3304], ["Ag", "1a", 0, 0, 0], ["Au", "1d", 0.5, 0.5, 0.5], ["Au", "2h", 0.5, 0.5, 0.1736]], "relaxed_in": "r²SCAN", "starting_structure": "a calculated one from the Alexandria database"}, "values": {"unscreened_plasma_energy_of_free_electrons_eV": 7.9, "polarisation_of_plasmon_and_onset": "none, as they are those of the mean ε", "lowest_plasmon_eV": null, "interband_onset_eV": null, "reflectance_percent": {"450 nm": 81, "550 nm": 85, "633 nm": 85, "650 nm": 85}, "permittivity_at_633_nm": {"ε1": -25, "ε2": 11}, "interband_ε2": {"0.5 eV": 86, "0.75 eV": 40, "1 eV": 34, "1.25 eV": 25, "1.5 eV": 21, "2 eV": 9.2, "3 eV": 3.1, "5 eV": 3.3}, "plasmonic_quality_−ε1/ε2_at_633_nm": 2.2, "colour_CIELAB": {"L*": 94, "a*": 0, "b*": 3, "C*": 3}, "sunlight_absorbed_by_an_opaque_piece_percent": 16, "daylight_through_a_10_nm_film_percent": 31, "width_of_hyperbolic_range_eV": 0.0, "absorption_of_a_small_sphere_in_water_um2_per_um3": {"400 to 700 nm": 15, "700 to 1350 nm": 1.9}, "mean_interband_ε2_from_800_to_2500_nm": 37}, "ground_state": {"method": "r²SCAN", "program": "dft", "energy_above_hull_meV_per_atom": 9, "magnetic_order": "none"}, "notes_on_the_results": {"notes": ["The free electrons' plasma energy is 7.90 eV (7.9 across c and 8.0 along c). The mean ε₁ first rises through zero at 7.39 eV, but with an ε₂ of 2.3 that is too damped to count as a plasmon. With such a loss a zero counts only if its width is under a fifth of its energy, and this one's width is 5.62 eV. The mean ε has no plasmon up to 21 eV.", "Up to 8 eV, the mean ε₂ of the transitions between bands has a local peak of 4.2 at 5.6 eV. It is already over 1 at 0.3 eV, the lowest energy that is looked at, so no onset is given.", "Between 0.5 and 5 eV, a small sphere of it in water absorbs with its most prominent peak at 3.85 eV, where its cross-section for each volume is 125 μm² per μm³ and ε is −3.0 + 2.9i. The sphere's plasmon needs ε₁ near −3.5 and a small ε₂.", "From 5.44 eV to 5.61 eV, ε₁ is negative for one polarisation and positive for another, and that is the widest of several such stretches. But to count as hyperbolic it has to be larger in size than ε₂ in both, and no such range is 0.05 eV wide. Within that stretch it comes nearest at 5.52 eV, where ε is −0.15 + 4.3i across c and 0.09 + 3.5i along c."]}, "run_times": {"this_property": ["r²SCAN single point with independent-particle optics (6 atoms, 588 k-points, 147-point k-mesh for the optics, 82 bands, k·p interpolation between the k-points): 35 s on 4 vCPUs (AMD EPYC)."]}}